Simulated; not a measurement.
{"formula": "Li2CrF6", "space_group": "P2_1/c", "property": "infrared spectrum", "method": {"name": "r²SCAN+U (U = 1 eV on Cr), from the harmonic vibrations at Γ and the Born charges, with those charges from Berry phases, and with the electronic permittivity in HSE06", "program": "dft", "known_error": "In our tests of r²SCAN on 200 measured infrared and Raman lines of 41 crystals, half of the frequencies were within 1.6% and nine in ten within 7%, soft ones worst, but no intensity was compared with a measurement; none of those tests was on a magnet."}, "notes": ["In our tests HSE06's electronic permittivity was 5% below the measured one in MnO, and 7 to 25% below PBEsol+U's in four oxides.", "By symmetry, the optical modes are 12Ag + 12Bg, seen in Raman spectra alone; and 14Au + 13Bu, seen in infrared spectra alone.", "Only a few kinds of bond are examined in naming a mode's motion, so it may also stretch others.", "The lines are at their harmonic, transverse frequencies. Stability away from Γ wasn't calculated. Intensities are areas, averaged over directions and for a mole of the formula as it's written. A relative one has the largest as 100, and is null where symmetry forbids the line. Brackets give the direction of the field that is absorbed. Only the main shares of the kinetic energy are given.", "The remaining notes are on the crystal's structure and ground state.", "In our tests on five chlorides and bromides, the gap in r²SCAN with a U was up to 1.5 eV too narrow. We have tested no fluoride, whose gap may be several eV too narrow.", "r²SCAN+U can choose the wrong magnetic order, or give one to a crystal that really has none."], "caution": "Some of these results are doubtful; see the notes after them.", "values": {"infrared_active_lines": 27, "strongest_line_cm-1": 345, "its_intensity_km_per_mol": 606, "total_intensity_km_per_mol": 3517, "highest_polar_longitudinal_frequency_cm-1": 735, "lines": [{"frequency_cm-1": 67, "symmetry": "Ag", "relative_intensity": null, "raman_active": true, "kinetic_energy": "F 100%", "motion": "turns CrF₆ groups"}, {"frequency_cm-1": 94, "symmetry": "Au (∥ b)", "relative_intensity": 0, "raman_active": false, "kinetic_energy": "F 61%, Cr 35%", "motion": "shifts CrF₆ groups"}, {"frequency_cm-1": 94, "symmetry": "Bu (⊥ b)", "relative_intensity": 0, "raman_active": false, "kinetic_energy": "F 61%, Cr 35%", "motion": "shifts CrF₆ groups"}, {"frequency_cm-1": 111, "symmetry": "Bg", "relative_intensity": null, "raman_active": true, "kinetic_energy": "F 100%", "motion": "turns CrF₆ groups"}, {"frequency_cm-1": 144, "symmetry": "Au (∥ b)", "relative_intensity": 0, "raman_active": false, "kinetic_energy": "F 61%, Cr 39%", "motion": "shifts CrF₆ groups"}, {"frequency_cm-1": 148, "symmetry": "Ag", "relative_intensity": null, "raman_active": true, "kinetic_energy": "F 90%", "motion": "turns CrF₆ groups"}, {"frequency_cm-1": 149, "symmetry": "Bg", "relative_intensity": null, "raman_active": true, "kinetic_energy": "F 90%", "motion": "turns CrF₆ groups"}, {"frequency_cm-1": 177, "symmetry": "Ag", "relative_intensity": null, "raman_active": true, "kinetic_energy": "F 92%", "motion": "turns CrF₆ groups"}, {"frequency_cm-1": 177, "symmetry": "Bg", "relative_intensity": null, "raman_active": true, "kinetic_energy": "F 91%", "motion": "turns CrF₆ groups"}, {"frequency_cm-1": 195, "symmetry": "Au (∥ b)", "relative_intensity": 3, "raman_active": false, "kinetic_energy": "F 95%", "motion": "bends CrF₆ groups"}, {"frequency_cm-1": 225, "symmetry": "Bu (⊥ b)", "relative_intensity": 20, "raman_active": false, "kinetic_energy": "F 64%, Li 30%", "motion": "bends CrF₆ groups"}, {"frequency_cm-1": 233, "symmetry": "Au (∥ b)", "relative_intensity": 5, "raman_active": false, "kinetic_energy": "F 53%, Li 37%", "motion": "bends CrF₆ groups"}, {"frequency_cm-1": 239, "symmetry": "Bu (⊥ b)", "relative_intensity": 13, "raman_active": false, "kinetic_energy": "F 88%", "motion": "bends CrF₆ groups"}, {"frequency_cm-1": 240, "symmetry": "Au (∥ b)", "relative_intensity": 37, "raman_active": false, "kinetic_energy": "F 66%, Li 32%", "motion": "bends CrF₆ groups"}, {"frequency_cm-1": 243, "symmetry": "Ag", "relative_intensity": null, "raman_active": true, "kinetic_energy": "Li 77%, F 23%"}, {"frequency_cm-1": 246, "symmetry": "Bu (⊥ b)", "relative_intensity": 20, "raman_active": false, "kinetic_energy": "F 65%, Li 32%", "motion": "bends CrF₆ groups"}, {"frequency_cm-1": 246, "symmetry": "Bg", "relative_intensity": null, "raman_active": true, "kinetic_energy": "Li 76%, F 24%"}, {"frequency_cm-1": 265, "symmetry": "Au (∥ b)", "relative_intensity": 0, "raman_active": false, "kinetic_energy": "F 73%, Li 23%", "motion": "bends CrF₆ groups"}, {"frequency_cm-1": 289, "symmetry": "Ag", "relative_intensity": null, "raman_active": true, "kinetic_energy": "F 92%", "motion": "bends CrF₆ groups"}, {"frequency_cm-1": 289, "symmetry": "Bu (⊥ b)", "relative_intensity": 9, "raman_active": false, "kinetic_energy": "F 80%, Cr 15%", "motion": "bends CrF₆ groups"}, {"frequency_cm-1": 294, "symmetry": "Bg", "relative_intensity": null, "raman_active": true, "kinetic_energy": "F 90%", "motion": "bends CrF₆ groups"}, {"frequency_cm-1": 295, "symmetry": "Au (∥ b)", "relative_intensity": 7, "raman_active": false, "kinetic_energy": "F 77%, Cr 19%", "motion": "bends CrF₆ groups"}, {"frequency_cm-1": 307, "symmetry": "Bu (⊥ b)", "relative_intensity": 0, "raman_active": false, "kinetic_energy": "F 89%", "motion": "bends CrF₆ groups"}, {"frequency_cm-1": 309, "symmetry": "Bg", "relative_intensity": null, "raman_active": true, "kinetic_energy": "F 75%, Li 25%", "motion": "bends CrF₆ groups"}, {"frequency_cm-1": 313, "symmetry": "Ag", "relative_intensity": null, "raman_active": true, "kinetic_energy": "F 65%, Li 35%", "motion": "bends CrF₆ groups"}, {"frequency_cm-1": 315, "symmetry": "Au (∥ b)", "relative_intensity": 10, "raman_active": false, "kinetic_energy": "F 54%, Li 30%, Cr 16%", "motion": "bends CrF₆ groups"}, {"frequency_cm-1": 319, "symmetry": "Bu (⊥ b)", "relative_intensity": 16, "raman_active": false, "kinetic_energy": "F 56%, Li 30%", "motion": "bends CrF₆ groups"}, {"frequency_cm-1": 319, "symmetry": "Ag", "relative_intensity": null, "raman_active": true, "kinetic_energy": "F 99%", "motion": "bends CrF₆ groups"}, {"frequency_cm-1": 326, "symmetry": "Bg", "relative_intensity": null, "raman_active": true, "kinetic_energy": "F 95%", "motion": "bends CrF₆ groups"}, {"frequency_cm-1": 340, "symmetry": "Bg", "relative_intensity": null, "raman_active": true, "kinetic_energy": "Li 70%, F 30%"}, {"frequency_cm-1": 342, "symmetry": "Au (∥ b)", "relative_intensity": 0, "raman_active": false, "kinetic_energy": "F 48%, Li 45%"}, {"frequency_cm-1": 345, "symmetry": "Bu (⊥ b)", "relative_intensity": 100, "raman_active": false, "kinetic_energy": "Li 80%, F 20%"}, {"frequency_cm-1": 346, "symmetry": "Ag", "relative_intensity": null, "raman_active": true, "kinetic_energy": "Li 53%, F 47%"}, {"frequency_cm-1": 352, "symmetry": "Bu (⊥ b)", "relative_intensity": 32, "raman_active": false, "kinetic_energy": "Li 67%, F 29%"}, {"frequency_cm-1": 356, "symmetry": "Au (∥ b)", "relative_intensity": 32, "raman_active": false, "kinetic_energy": "Li 73%, F 26%"}, {"frequency_cm-1": 380, "symmetry": "Au (∥ b)", "relative_intensity": 4, "raman_active": false, "kinetic_energy": "F 67%, Li 26%", "motion": "bends CrF₆ groups"}, {"frequency_cm-1": 387, "symmetry": "Bu (⊥ b)", "relative_intensity": 6, "raman_active": false, "kinetic_energy": "F 66%, Cr 18%, Li 17%", "motion": "bends CrF₆ groups"}, {"frequency_cm-1": 391, "symmetry": "Ag", "relative_intensity": null, "raman_active": true, "kinetic_energy": "Li 92%"}, {"frequency_cm-1": 452, "symmetry": "Ag", "relative_intensity": null, "raman_active": true, "kinetic_energy": "F 93%", "motion": "stretches Cr–F antisymmetrically"}, {"frequency_cm-1": 452, "symmetry": "Bg", "relative_intensity": null, "raman_active": true, "kinetic_energy": "F 91%", "motion": "stretches Cr–F antisymmetrically"}, {"frequency_cm-1": 457, "symmetry": "Bg", "relative_intensity": null, "raman_active": true, "kinetic_energy": "F 58%, Li 42%"}, {"frequency_cm-1": 511, "symmetry": "Ag", "relative_intensity": null, "raman_active": true, "kinetic_energy": "F 92%", "motion": "stretches Cr–F antisymmetrically"}, {"frequency_cm-1": 546, "symmetry": "Bg", "relative_intensity": null, "raman_active": true, "kinetic_energy": "F 62%, Li 38%", "motion": "stretches Cr–F antisymmetrically"}, {"frequency_cm-1": 568, "symmetry": "Bu (⊥ b)", "relative_intensity": 85, "raman_active": false, "kinetic_energy": "F 53%, Cr 46%", "motion": "stretches Cr–F antisymmetrically"}, {"frequency_cm-1": 573, "symmetry": "Au (∥ b)", "relative_intensity": 92, "raman_active": false, "kinetic_energy": "F 57%, Cr 42%", "motion": "stretches Cr–F antisymmetrically"}, {"frequency_cm-1": 588, "symmetry": "Bu (⊥ b)", "relative_intensity": 60, "raman_active": false, "kinetic_energy": "F 51%, Cr 45%", "motion": "stretches Cr–F antisymmetrically"}, {"frequency_cm-1": 604, "symmetry": "Au (∥ b)", "relative_intensity": 0, "raman_active": false, "kinetic_energy": "F 50%, Cr 43%", "motion": "stretches Cr–F antisymmetrically"}, {"frequency_cm-1": 613, "symmetry": "Ag", "relative_intensity": null, "raman_active": true, "kinetic_energy": "F 100%", "motion": "stretches Cr–F symmetrically"}, {"frequency_cm-1": 614, "symmetry": "Bu (⊥ b)", "relative_intensity": 27, "raman_active": false, "kinetic_energy": "F 52%, Cr 42%", "motion": "stretches Cr–F antisymmetrically"}, {"frequency_cm-1": 620, "symmetry": "Bg", "relative_intensity": null, "raman_active": true, "kinetic_energy": "F 93%", "motion": "stretches Cr–F symmetrically"}, {"frequency_cm-1": 711, "symmetry": "Au (∥ b)", "relative_intensity": 0, "raman_active": false, "kinetic_energy": "F 49%, Cr 47%", "motion": "stretches Cr–F antisymmetrically"}]}, "structure": {"cell": {"a": 4.56, "b": 4.562, "c": 9.878, "beta": 116.67}, "sites": [["Li", "4e", 0.3462, -0.0015, 0.3348], ["Cr", "2a", 0, 0, 0], ["F", "4e", 0.0428, 0.6919, 0.349], ["F", "4e", 0.2799, 0.2185, 0.4988], ["F", "4e", 0.348, 0.6941, 0.655]], "relaxed_in": "r²SCAN+U (U = 1 eV on Cr)", "starting_structure": "a calculated one from the Materials Project"}, "ground_state": {"method": "r²SCAN+U", "program": "dft", "energy_above_hull_meV_per_atom": 0, "magnetic_order": "ferromagnetic", "kind_of_order_is_decided_in_this_method": false}, "notes_on_the_results": {"notes": ["The second strongest line, at 573 cm⁻¹, is 92% as strong as the strongest, so a small error could make them change places.", "The Born charges, as means over directions and each element's atoms, are 1.21 for Li, 3.97 for Cr and −1.06 for F. A line's dipole needn't follow from the mean Born charges, since their principal values run from −2.05 to −0.57 for F.", "The remaining notes are on the crystal's structure and ground state.", "The magnetic order is undecided, since the lowest states are too close to rank with confidence."]}, "run_times": {"this_property": ["r²SCAN+U finite-difference Γ-point phonons with their ground state (18 atoms, 140 k-points, spin-polarised): 28 min on 16 vCPUs (Intel Xeon).", "r²SCAN+U single point with Berry-phase polarisation, 28 runs (18 atoms, 320 k-points, spin-polarised): 17 s to 1.7 min each on 16 vCPUs, summing to 25 min.", "HSE06 single point (18 atoms, 48 k-points, spin-polarised): 3.8 min on 16 vCPUs (AMD EPYC).", "HSE06 DFPT permittivity and Born charges with their ground state (18 atoms, 48 k-points, further k-points of its own for the field's response, spin-polarised): 3.6 min on 32 vCPUs (Intel Xeon).", "Together these used 17 vCPU-hours."]}}